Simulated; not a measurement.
{"series": "The antiphase boundary on (1 1 0), with a shift of 1/2[1 -1 1] in B2 CoAl, by biaxial strain", "what_changes": "the biaxial strain", "about": "These values are gathered from the members' own records, and the series may have further members that aren't given here. A pair of members is compared in the methods that have both. The methods disagree on it if two put it in opposite orders, each by more than any stated margin, and it's otherwise too close to tell if one is within that margin. Signs are counted likewise. A percentage is null where the mean size is within the margin. Agreement between methods doesn't show that they're right.", "quantities": [{"quantity": "the fault's energy, in mJ/m²", "methods_and_checks": [{"for": ["−2% of biaxial strain", "+2% of biaxial strain"], "about": "r²SCAN relaxed a member in our DFT code, with plane waves and PAW, and any other functional is a single point on that structure, scaled to its own volume but for HSE06 and TASK. The strain lies in the fault's plane, and the crystal is free along the normal. This method missed its check against measurements. On 15 faults in eight ordered metals the median error was 41% (57 mJ/m²), 13 were too high, seven of them twofold or more, and only 52 of 75 pairs were in the right order. The effect of strain or of carriers hasn't been checked against measurements."}, {"for": ["none"], "about": "r²SCAN relaxed a member in our DFT code, with plane waves and PAW, and any other functional is a single point on that structure, scaled to its own volume but for HSE06 and TASK. This method missed its check against measurements. On 15 faults in eight ordered metals the median error was 41% (57 mJ/m²), 13 were too high, seven of them twofold or more, and only 52 of 75 pairs were in the right order."}], "members": [{"member": "−2% of biaxial strain", "r2SCAN": 1247.0, "PBEsol": 1077.0, "RPBE": 962.0, "LDA": 1128.0}, {"member": "none", "r2SCAN": 1241.0, "PBEsol": 1076.0, "RPBE": 957.0, "LDA": 1129.0}, {"member": "+2% of biaxial strain", "r2SCAN": 1229.0, "PBEsol": 1074.0, "RPBE": 953.0, "LDA": 1130.0, "r2SCAN in VASP": 1249.0}], "agreement": {"margin": 2.0, "all methods": {"on_each_member's_sign": {"agree": 3, "disagree": 0}, "on_each_pair's_order": {"agree": 0, "disagree": 0, "too_close_to_tell": 3}}, "PBEsol against r2SCAN": {"on_each_member's_sign": {"agree": 3, "disagree": 0}, "on_each_pair's_order": {"agree": 1, "disagree": 0, "too_close_to_tell": 2}, "mean_difference": -163.0, "mean_absolute_difference_as_percent_of_the_mean_size": 13.2, "mean_absolute_difference_in_changes_between_members_as_percent_of_their_mean_size": 83.3}, "RPBE against r2SCAN": {"on_each_member's_sign": {"agree": 3, "disagree": 0}, "on_each_pair's_order": {"agree": 3, "disagree": 0}, "mean_difference": -282.0, "mean_absolute_difference_as_percent_of_the_mean_size": 22.7, "mean_absolute_difference_in_changes_between_members_as_percent_of_their_mean_size": 50.0}, "LDA against r2SCAN": {"on_each_member's_sign": {"agree": 3, "disagree": 0}, "on_each_pair's_order": {"agree": 0, "disagree": 0, "too_close_to_tell": 3}, "mean_difference": -110.0, "mean_absolute_difference_as_percent_of_the_mean_size": 8.9, "mean_absolute_difference_in_changes_between_members_as_percent_of_their_mean_size": 111.1}}}]}